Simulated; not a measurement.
{"formula": "CaRhAl", "space_group": "Pbcm", "property": "relaxed structure and formation energy", "method": {"name": "r²SCAN", "program": "dft", "known_error": "On alloys and other crystals with few anions or none in our tests, it missed measured formation enthalpies by 0.05 eV per atom and volumes by 1.5% on average. Its competing phases and elements may have used any of our builds. Put on one zero, their energies agreed within 0.13 meV per atom in nine of ten, but about one magnetic run in fifty ended in another state."}, "notes": ["A learned potential took the relaxation's first steps, and DFT finished it. No distortion of lower symmetry was looked for, except any that an order of spins or orbitals brings, so the crystal may be unstable against one.", "The hull is built from a list of measured and predicted phases of these elements, in the same method. Most of those were relaxed by a learned potential and then loosely by DFT, which in a few left the potential's cell as it was.", "In our tests the cohesive energies of 22 transition metals missed by 0.4 eV per atom on average, and a compound carries its elements' errors in proportion.", "The states at the Fermi level are averaged over about 0.1 eV.", "The formation energy is relative to fcc Ca, fcc Rh and fcc Al."], "values": {"formation_energy_eV_per_atom": -0.723, "energy_above_hull_meV_per_atom": 55, "cohesive_energy_eV_per_atom": 4.43, "band_gap_eV": 0.0, "states_at_fermi_level_per_eV_per_atom": 0.52, "unenhanced_sommerfeld_coefficient_mJ_per_K2_per_mol_of_atoms": 1.23, "density_g_per_cm3": 4.66, "volume_Å3_per_atom": 20.2, "magnetic_order": "none", "dimensions_of_bonding": 3, "is_polar": false, "nearest_neighbours_Å": {"Rh–Al": 2.46, "Ca–Rh": 2.94}, "neighbours": {"Ca": "5 Rh at 2.94 to 3.21 Å, 6 Al (2 at 3.23, 2 at 3.34 and 2 at 3.56 Å) and 4 Ca (2 at 3.55 and 2 at 3.61 Å)", "Rh": "4 Al (2 at 2.46 and 2 at 2.57 Å), 5 Ca at 2.94 to 3.21 Å and 2 Rh at 3.17 Å", "Al": "4 Rh (2 at 2.46 and 2 at 2.57 Å), 2 Al at 2.83 Å and 6 Ca (2 at 3.23, 2 at 3.34 and 2 at 3.56 Å)"}, "lowest_mixture_of_other_formulas": [{"formula": "RhAl", "space_group": "Pm-3m", "share_of_atoms": 0.667, "formation_energy_eV_per_atom": -1.167, "structure_is_from": "the Materials Project"}, {"formula": "Ca", "share_of_atoms": 0.333}], "energy_above_that_mixture_meV_per_atom": 55}, "structure": {"cell": {"a": 5.744, "b": 7.456, "c": 5.661}, "sites": [["Ca", "4d", 0.134, 0.1002, 0.25], ["Rh", "4d", 0.3775, 0.4808, 0.25], ["Al", "4c", 0.6004, 0.25, 0]], "relaxed_in": "r²SCAN", "before_relaxation": {"source": "a calculated one, made by putting other elements into a structure from the Materials Project or the Crystallography Open Database and relaxing it with the learned potential PET-OMat", "space_group": "Pbcm", "cell": {"a": 5.737, "b": 7.493, "c": 5.754}, "sites": [["Ca", "4d", 0.1299, 0.1017, 0.25], ["Rh", "4d", 0.3789, 0.4814, 0.25], ["Al", "4c", 0.5973, 0.25, 0]]}}, "notes_on_the_results": {"notes": ["Another structure of this formula, one built by analogy with a form of CaRhIn, in space group Pnma, lies 20 meV per atom above the crystal.", "No lower state came from starting with parallel or opposed spins."]}, "run_times": {"relaxation_and_ground_state": ["The learned potential PET-MAD, first guess at the structure, which DFT may not use (12 atoms): 10 s on 4 vCPUs (AMD EPYC).", "r²SCAN single point, 9 runs (12 atoms): from 10 s (36 k-points, spin-polarised) to 31 s (144 k-points, spin-polarised, light settings) on 4 vCPUs (AMD EPYC), summing to 3.2 min.", "r²SCAN single point, 3 runs (spin-polarised, light settings): from 12 s to 17 s (both of those: 24 atoms, 80 k-points) on 16 vCPUs, summing to 42 s.", "r²SCAN relaxation (12 atoms, 150 k-points, 6 steps): 9 s on 16 vCPUs (AMD EPYC).", "r²SCAN single point with band energies (12 atoms, 200 k-points, bands at 180 k-points): 12 s on 16 vCPUs (AMD EPYC).", "Together these used 30 vCPU-minutes."]}}